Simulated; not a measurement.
{"formula": "Y5Rh2Au2", "space_group": "Cmce", "property": "Mössbauer parameters", "of": {"nucleus": "197Au"}, "method": {"name": "r²SCAN", "program": "dft", "known_error": "Those of linear gold(I) were 11 to 38% too small, and those of square-planar gold(III) up to 1.9 mm/s off, most of all where the measured one is near zero."}, "notes": ["Spin–orbit coupling is left out, which can move the gradients at and beside Au. In our tests it moved some heavy elements' by next to nothing, and Bi's in Bi₂Se₃ by over half.", "The line was fitted to shifts from −1.47 to +2.45 mm/s, so one outside that range may be further off."], "values": {"sites": {"Au": {"isomer_shift_mm_per_s": null, "quadrupole_splitting_mm_per_s": -1.82, "Vzz_1e21_V_per_m2": -17.0, "asymmetry": 0.24, "Vzz_axis": "along a (towards a neighbouring Y)"}}}, "structure": {"cell": {"a": 15.316, "b": 7.371, "c": 7.565}, "sites": [["Y", "4a", 0, 0, 0], ["Y", "16g", 0.1318, 0.1723, 0.3279], ["Rh", "8f", 0, 0.1287, 0.6305], ["Au", "8d", 0.2075, 0, 0]], "relaxed_in": "r²SCAN", "starting_structure": "a calculated one from the Alexandria database"}, "ground_state": {"method": "r²SCAN", "program": "dft", "energy_above_hull_meV_per_atom": 27, "magnetic_order": "none"}, "notes_on_the_results": {"notes": ["The parameters are for atoms at rest. Velocities are for the γ ray of 77.3 keV. The splitting has the sign of eQVzz, for the ground level's tabulated quadrupole moment Q of +547 mb (Stone, IAEA, INDC(NDS)-0833, 2021).", "At Au the isomer shift comes out as +7.48 mm/s.", "By Löwdin's projections in the DFT code, Au's d orbitals hold 9.59 electrons, and dxy + dx²−y² − (dxz + dyz)/2 − dz² is +0.02, with z along the axis of Vzz. These counts move charge from anions to cations, so they compare only between sites with like neighbours, and to about 0.03 electron. A positive imbalance makes Vzz more positive, but uneven p orbitals, which aren't counted, often outweigh it.", "The isomer shift is against a source in Pt, from the density at the nucleus by a straight line that is fitted to the measured shifts of 12 sites. It misses those by nearly a fifth of their range, so the shift isn't given as a value."]}, "run_times": {"this_property": ["r²SCAN single point with electric field gradients (18 atoms, 560 k-points): 94 s on 16 vCPUs (Intel Xeon).", "r²SCAN single point with electric field gradients on a coarser k-mesh as a check (18 atoms, 240 k-points): 2.1 min on 4 vCPUs (Intel Xeon).", "r²SCAN single point (18 atoms, 240 k-points): 27 s on 16 vCPUs (AMD EPYC).", "Together these used 41 vCPU-minutes."]}}